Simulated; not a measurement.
{"formula": "Th6C3N2H", "space_group": "C2/m", "property": "orbital make-up of the electronic states", "method": {"name": "r²SCAN, with Löwdin's projections of the states", "program": "our DFT code", "known_error": "In our tests on 61 crystals, our DFT code and VASP agreed within 0.05 eV on a centre and 1 point on a share nine times in ten, but another choice of orbitals often changes a share by 10 to 60% of itself, and typically moves a centre by 0.1 eV, or by 0.3 for an early metal's d and 0.7 for a metal's p."}, "notes": ["Our DFT code projects the states on free atoms' orbitals, made orthogonal by Löwdin's method, and our own script averages over energy, so counts and shares are approximate.", "A shell's centre is the mean energy of the middle 80% of its filled states, over all its element's atoms, and its marks are the means around their 10% and 90% points. Its count includes its share of the bonds, so a formally empty shell has one too.", "What a shell has below the lowest energy that is counted, as in the 2s bands of N, O and F, is left out, so its count can be short.", "Energies are from the Fermi level, and states are counted down to −12 eV. A shell may have gaps between its marks, so its centre is a mean and needn't be a level. Weight in a distant band can pull a mark far out, and the centre too.", "Densities of states are of both spins, and are converged to about 5%, except beside narrow peaks and in dips. Those at the Fermi level are averaged over about 0.1 eV, so beside a steep edge they take in its tail.", "The rest of the states lies in shells that aren't named, such as most elements' outer s, or in no orbital, as between the atoms. Most metals' empty p shells aren't projected on, so their neighbours' counts and shares take in part of that weight.", "The d shell of Th is wide enough to take in part of the neighbours' states, so its weight in the filled states and at the Fermi level can be too high.", "The f shell of Th is empty in the free atom, so its count is mixed in from other states, and its weight in the filled states and at the Fermi level depends much on the projection.", "These states are calculated without spin–orbit coupling, which would split Th 5f and Th 6d."], "structure": {"cell": {"a": 6.478, "b": 11.215, "c": 6.407, "beta": 109.77}, "sites": [["Th", "4i", 0.2397, 0, 0.7567], ["Th", "8j", 0.2443, 0.1728, 0.2486], ["C", "2a", 0, 0, 0], ["C", "4g", 0, 0.3299, 0], ["N", "4h", 0, 0.165, 0.5], ["H", "2d", 0, 0.5, 0.5]], "relaxed_in": "r²SCAN", "starting_structure": "a calculated one from the Alexandria database"}, "values": {"filled_shells": {"Th 6d": {"electrons_per_atom": 2.3, "centre_eV": -2.53, "lower_mark_eV": -7.0, "upper_mark_eV": -0.5}, "Th 5f": {"electrons_per_atom": 0.5, "centre_eV": -2.13, "lower_mark_eV": -5.5, "upper_mark_eV": -0.3}, "C 2p": {"electrons_per_atom": 3.1, "centre_eV": -2.11, "lower_mark_eV": -3.6, "upper_mark_eV": -1.3}, "N 2p": {"electrons_per_atom": 3.9, "centre_eV": -3.4, "lower_mark_eV": -4.3, "upper_mark_eV": -1.7}, "H 1s": {"electrons_per_atom": 1.2, "centre_eV": -5.3, "lower_mark_eV": -5.7, "upper_mark_eV": -2.5}}, "states_at_the_fermi_level_per_eV_per_atom": 0.42, "mean_states_per_eV_per_atom_in_ranges_from_the_fermi_level": {"−1.5 to 0 eV": 0.42, "−0.3 to 0 eV": 0.39, "0 to 0.3 eV": 0.45, "0 to 1.5 eV": 0.53}, "shares_at_the_fermi_level_percent": {"Th 6d": 61, "Th 5f": 26, "C 2p": 5, "N 2p": 3, "the rest": 4}, "states_at_the_fermi_level_per_eV_per_atom_of_its_element": {"Th 6d": 0.51, "Th 5f": 0.22, "C 2p": 0.088, "N 2p": 0.081, "H 1s": 0.004}}, "ground_state": {"method": "r²SCAN", "program": "our DFT code", "energy_above_hull_meV_per_atom": 11, "magnetic_order": "none"}, "notes_on_the_results": {"notes": ["Within 1.5 eV of the Fermi level the density of states, per eV and atom and averaged over about 0.1 eV, is highest (0.91) at the upper end of that range. Within 1.5 eV of the Fermi level it is lowest (0.27) at −0.80 eV."]}, "run_times": {"this_property": ["Our DFT code, r²SCAN single point with density of states (12 atoms, 294 k-points, 1,584-point k-mesh for the density of states): 3.5 min on 16 vCPUs (Intel Xeon)."]}}